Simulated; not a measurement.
{"formula": "Pt4AgAu4", "space_group": "I4/mmm", "property": "relaxed structure and formation energy", "method": {"name": "r²SCAN", "program": "dft", "known_error": "On alloys and other crystals with few anions or none in our tests, it missed measured formation enthalpies by 0.05 eV per atom and volumes by 1.5% on average. Its competing phases and elements may have used any of our builds. Put on one zero, their energies agreed within 0.13 meV per atom in nine of ten, but about one magnetic run in fifty ended in another state."}, "notes": ["A learned potential took the relaxation's first steps, and DFT finished it. No distortion of lower symmetry was looked for, except any that an order of spins or orbitals brings, so the crystal may be unstable against one.", "The values with spin–orbit coupling rest on a further run, with no atom moved. All the others leave it out.", "The hull is built from a list of measured and predicted phases of these elements, in the same method. Most of those were relaxed by a learned potential and then loosely by DFT, which in a few left the potential's cell as it was.", "In our tests the cohesive energies of 22 transition metals missed by 0.4 eV per atom on average, and a compound carries its elements' errors in proportion.", "The states at the Fermi level are averaged over about 0.1 eV.", "The formation energy is relative to fcc Pt, fcc Ag and fcc Au.", "Our list of phases has no other structure of this formula, so none was compared."], "values": {"formation_energy_eV_per_atom": 0.016, "energy_above_hull_meV_per_atom": 43, "cohesive_energy_eV_per_atom": 4.35, "band_gap_eV": 0.0, "states_at_fermi_level_per_eV_per_atom": 0.58, "unenhanced_sommerfeld_coefficient_mJ_per_K2_per_mol_of_atoms": 1.38, "density_g_per_cm3": 18.86, "volume_Å3_per_atom": 16.4, "magnetic_order": "none", "formation_energy_with_spin_orbit_eV_per_atom": 0.011, "band_gap_with_spin_orbit_eV": 0.0, "states_at_fermi_level_with_spin_orbit_per_eV_per_atom": 0.6, "dimensions_of_bonding": 3, "is_polar": false, "nearest_neighbours_Å": {"Pt–Pt": 2.79, "Au–Au": 2.83, "Ag–Au": 2.84}, "neighbours": {"Pt": "5 Pt at 2.79 Å, 6 Au (4 at 2.86 and 2 at 2.88 Å) and 1 Ag at 2.93 Å [cuboctahedron]", "Ag": "8 Au at 2.84 Å and 4 Pt at 2.93 Å [cuboctahedron]", "Au": "4 Au (2 at 2.83 and 2 at 2.89 Å), 2 Ag at 2.84 Å and 6 Pt (4 at 2.86 and 2 at 2.88 Å) [cuboctahedron]"}, "shortest_distances_of_other_pairs_Å": {"Ag–Ag": 3.94}, "lowest_mixture_of_other_formulas": [{"formula": "Pt", "share_of_atoms": 0.444}, {"formula": "AgAu3", "space_group": "Pm-3m", "share_of_atoms": 0.356, "formation_energy_eV_per_atom": -0.06, "structure_is_from": "the Materials Project"}, {"formula": "AgAu8", "space_group": "I4/mmm", "share_of_atoms": 0.2, "formation_energy_eV_per_atom": -0.028, "structure_is_from": "Alexandria"}], "energy_above_that_mixture_meV_per_atom": 43}, "structure": {"cell": {"a": 8.652, "c": 3.943}, "sites": [["Pt", "8i", 0.339, 0, 0], ["Ag", "2a", 0, 0, 0], ["Au", "8h", 0.333, 0.333, 0]], "relaxed_in": "r²SCAN", "before_relaxation": {"source": "a calculated one from the Alexandria database", "space_group": "I4/mmm", "cell": {"a": 8.775, "c": 3.94}, "sites": [["Pt", "8i", 0.3394, 0, 0], ["Ag", "2a", 0, 0, 0], ["Au", "8h", 0.3327, 0.3327, 0]]}}, "notes_on_the_results": {"notes": ["No lower state came from starting with parallel or opposed spins."]}, "run_times": {"relaxation_and_ground_state": ["The learned potential PET-MAD, first guess at the structure, which DFT may not use (9 atoms): 15 s on 4 vCPUs (AMD EPYC).", "r²SCAN single point, 9 runs (9 atoms): from 15 s (320 k-points, light settings) to 48 s (320 k-points, spin-polarised, light settings) on 4 vCPUs (Intel Xeon), summing to 3.9 min.", "r²SCAN single point, 3 runs (18 atoms, spin-polarised, light settings): from 10 s (160 k-points) to 35 s (180 k-points) on 16 vCPUs, summing to 71 s.", "r²SCAN relaxation, 2 runs (9 atoms, 5 steps): 9 s (320 k-points) and 9 s (648 k-points) on 16 vCPUs.", "r²SCAN single point with band energies (9 atoms, 320 k-points, bands at 150 k-points): 9 s on 16 vCPUs (AMD EPYC).", "r²SCAN single point with density of states (9 atoms, 192 k-points, 1,536-point k-mesh for the density of states): 38 s on 4 vCPUs (Intel Xeon).", "r²SCAN+SOC single point with density of states (9 atoms, 192 k-points, 1,536-point k-mesh for the density of states): 38 s on 16 vCPUs (Intel Xeon).", "Together these used 55 vCPU-minutes."]}}